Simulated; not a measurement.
{"series": "About 7.5 foreign atoms per nm² between Cu(111) and Co(0001)", "what_changes": "their element", "about": "These values are gathered from the members' own records, and the series may have further members that aren't given here. A pair of members is compared in the methods that have both. The methods disagree on it if two put it in opposite orders, each by more than any stated margin, and it's otherwise too close to tell if one is within that margin. Signs are counted likewise. A percentage is null where the mean size is within the margin. Agreement between methods doesn't show that they're right.", "quantities": [{"quantity": "the specific resistance at 300 K, in fΩ m²", "methods_and_checks": ["Landauer transmission at zero bias between perfect leads, by plane-wave DFT, with every method on one structure. The value is 1/G − (1/G₁ + 1/G₂)/2, where G₁ and G₂ are the ballistic conductances of the two leads alone. In a magnet each spin's resistance is found alone, and the two are combined in parallel. A join with foreign atoms is in the lowest form that was found with the conductors' faces free to rearrange, and not as a process would leave it. Leads of one conductor are aligned or twinned, so their clean join has no ordinary grain boundary and little or no resistance, whereas two conductors' has its own. Its values can differ twofold between nearly tied forms, or between repeats. This method missed its lab check. On sharp joins of 27 pairs of elemental metals, the main method differed from the resistances measured in cold, mostly sputtered multilayers by a factor of 1.8 on average, with 16 too high, and several off by over threefold. A magnet counted by a quarter of the sum of its two spins' resistances. Without the 4 pairs that mix most in those samples the mean factor was 1.6. Where two pairs' measurements differ by over 75%, it ordered them rightly 83% of the time. Through a layer of h-BN it was many orders of magnitude under the one measurement, whose transferred sheet may not have been in clean contact. We found no usable measurement for a conducting liner, a residue or a compound's join."], "members": [{"member": "C"}, {"member": "Cl"}, {"member": "F"}, {"member": "N"}, {"member": "O"}]}, {"quantity": "the least work of separation that was found, with the foreign atoms free to take either face, in J/m²", "methods_and_checks": ["Plane-wave DFT, at 0 K, with the other methods as single points. A join with foreign atoms is in the lowest form that was found with the conductors' faces free to rearrange, and not as a process would leave it. Leads of one conductor are aligned or twinned, so their clean join has no ordinary grain boundary and little or no resistance, whereas two conductors' has its own. Its values can differ twofold between nearly tied forms, or between repeats. The work of separation is the least that was found for a cut at the join, with the foreign atoms free to take any place on either face, so a fast crack may need more. The leads' atoms only relax after each such move, though that can rebuild a face. None comes from or goes to the bulk on parting, so the faces keep any vacancies of the join. Works of adhesion missed our lab check, on 12 similar pairs, nearly all with Cu. Clean cells at 0 K differed from the measurements, most of which were made hot, by 99% of their size on average (10 too high)."], "members": [{"member": "C"}, {"member": "Cl"}, {"member": "F"}, {"member": "N"}, {"member": "O"}]}]}